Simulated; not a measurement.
{"formula": "LiSr2(CN2)I3", "space_group": "Fd-3m", "property": "infrared spectrum", "method": {"name": "r²SCAN, from the harmonic vibrations at Γ and the Born charges", "program": "dft", "known_error": "In our tests of r²SCAN on 200 measured infrared and Raman lines of 41 crystals, half of the frequencies were within 1.6% and nine in ten within 7%, soft ones worst, but no intensity was compared with a measurement."}, "notes": ["Only a few kinds of bond are examined in naming a mode's motion, so it may also stretch others.", "The lines are at their harmonic, transverse frequencies. Stability away from Γ wasn't calculated. Intensities are areas, averaged over directions and for a mole of the formula as it's written. A relative one has the largest as 100, and is null where symmetry forbids the line. Only the main shares of the kinetic energy are given.", "The values leave out spin–orbit coupling.", "The remaining notes are on the crystal's structure and ground state.", "The gap in r²SCAN is typically 20 to 30% too narrow, by our tests.", "With spin–orbit coupling a gap in r²SCAN is usually too narrow, so it needn't be nearer the real one than the gap without."], "caution": "The crystal's structure or ground state is in some doubt; see the notes after the results.", "values": {"infrared_active_lines": 10, "strongest_line_cm-1": 2027, "its_intensity_km_per_mol": 2877, "total_intensity_km_per_mol": 4988, "highest_polar_longitudinal_frequency_cm-1": 2041, "lines": [{"frequency_cm-1": 45, "symmetry": "T1g", "relative_intensity": null, "raman_active": false, "kinetic_energy": "I 78%, Sr 21%"}, {"frequency_cm-1": 46, "symmetry": "Eu", "relative_intensity": null, "raman_active": false, "kinetic_energy": "I 97%"}, {"frequency_cm-1": 48, "symmetry": "Eg", "relative_intensity": null, "raman_active": true, "kinetic_energy": "I 100%"}, {"frequency_cm-1": 53, "symmetry": "T2g", "relative_intensity": null, "raman_active": true, "kinetic_energy": "I 100%"}, {"frequency_cm-1": 54, "symmetry": "T1u", "relative_intensity": 4, "raman_active": false, "kinetic_energy": "I 54%, Sr 38%"}, {"frequency_cm-1": 56, "symmetry": "T2u", "relative_intensity": null, "raman_active": false, "kinetic_energy": "Sr 69%, I 26%"}, {"frequency_cm-1": 65, "symmetry": "T1u", "relative_intensity": 0, "raman_active": false, "kinetic_energy": "I 97%"}, {"frequency_cm-1": 67, "symmetry": "T1g", "relative_intensity": null, "raman_active": false, "kinetic_energy": "I 78%, Sr 21%"}, {"frequency_cm-1": 72, "symmetry": "A2u", "relative_intensity": null, "raman_active": false, "kinetic_energy": "I 100%"}, {"frequency_cm-1": 72, "symmetry": "T2g", "relative_intensity": null, "raman_active": true, "kinetic_energy": "Sr 52%, I 45%"}, {"frequency_cm-1": 74, "symmetry": "T2u", "relative_intensity": null, "raman_active": false, "kinetic_energy": "I 74%, Sr 21%"}, {"frequency_cm-1": 77, "symmetry": "A1g", "relative_intensity": null, "raman_active": true, "kinetic_energy": "I 100%"}, {"frequency_cm-1": 86, "symmetry": "T1u", "relative_intensity": 4, "raman_active": false, "kinetic_energy": "I 72%, Sr 22%"}, {"frequency_cm-1": 87, "symmetry": "T1g", "relative_intensity": null, "raman_active": false, "kinetic_energy": "Sr 56%, I 43%"}, {"frequency_cm-1": 91, "symmetry": "T2u", "relative_intensity": null, "raman_active": false, "kinetic_energy": "I 95%"}, {"frequency_cm-1": 93, "symmetry": "T2g", "relative_intensity": null, "raman_active": true, "kinetic_energy": "I 69%, Sr 30%"}, {"frequency_cm-1": 99, "symmetry": "Eg", "relative_intensity": null, "raman_active": true, "kinetic_energy": "Sr 99%"}, {"frequency_cm-1": 104, "symmetry": "T2g", "relative_intensity": null, "raman_active": true, "kinetic_energy": "I 84%, Sr 15%"}, {"frequency_cm-1": 105, "symmetry": "Eu", "relative_intensity": null, "raman_active": false, "kinetic_energy": "Sr 92%"}, {"frequency_cm-1": 109, "symmetry": "T1u", "relative_intensity": 0, "raman_active": false, "kinetic_energy": "Sr 87%"}, {"frequency_cm-1": 145, "symmetry": "T2g", "relative_intensity": null, "raman_active": true, "kinetic_energy": "Sr 98%"}, {"frequency_cm-1": 145, "symmetry": "A2u", "relative_intensity": null, "raman_active": false, "kinetic_energy": "Sr 95%"}, {"frequency_cm-1": 172, "symmetry": "A1g", "relative_intensity": null, "raman_active": true, "kinetic_energy": "Sr 100%"}, {"frequency_cm-1": 182, "symmetry": "T1u", "relative_intensity": 13, "raman_active": false, "kinetic_energy": "Li 95%"}, {"frequency_cm-1": 198, "symmetry": "T2u", "relative_intensity": null, "raman_active": false, "kinetic_energy": "Li 95%"}, {"frequency_cm-1": 205, "symmetry": "T1u", "relative_intensity": 29, "raman_active": false, "kinetic_energy": "N 60%, C 24%", "motion": "shifts CN₂ groups"}, {"frequency_cm-1": 209, "symmetry": "A2u", "relative_intensity": null, "raman_active": false, "kinetic_energy": "Li 94%"}, {"frequency_cm-1": 211, "symmetry": "T2u", "relative_intensity": null, "raman_active": false, "kinetic_energy": "N 61%, C 29%", "motion": "shifts CN₂ groups"}, {"frequency_cm-1": 221, "symmetry": "Eu", "relative_intensity": null, "raman_active": false, "kinetic_energy": "N 64%, C 30%", "motion": "shifts CN₂ groups"}, {"frequency_cm-1": 227, "symmetry": "T1u", "relative_intensity": 13, "raman_active": false, "kinetic_energy": "Li 71%, N 20%"}, {"frequency_cm-1": 259, "symmetry": "T1g", "relative_intensity": null, "raman_active": false, "kinetic_energy": "N 97%", "motion": "turns CN₂ groups"}, {"frequency_cm-1": 260, "symmetry": "A2u", "relative_intensity": null, "raman_active": false, "kinetic_energy": "N 70%, C 30%", "motion": "shifts CN₂ groups"}, {"frequency_cm-1": 261, "symmetry": "T1u", "relative_intensity": 4, "raman_active": false, "kinetic_energy": "N 43%, Li 27%, C 22%", "motion": "shifts CN₂ groups"}, {"frequency_cm-1": 263, "symmetry": "Eu", "relative_intensity": null, "raman_active": false, "kinetic_energy": "Li 94%"}, {"frequency_cm-1": 272, "symmetry": "Eg", "relative_intensity": null, "raman_active": true, "kinetic_energy": "N 99%", "motion": "turns CN₂ groups"}, {"frequency_cm-1": 298, "symmetry": "T2g", "relative_intensity": null, "raman_active": true, "kinetic_energy": "N 95%", "motion": "turns CN₂ groups"}, {"frequency_cm-1": 669, "symmetry": "T2u", "relative_intensity": null, "raman_active": false, "kinetic_energy": "C 68%, N 32%", "motion": "bends CN₂ groups"}, {"frequency_cm-1": 670, "symmetry": "Eu", "relative_intensity": null, "raman_active": false, "kinetic_energy": "C 68%, N 32%", "motion": "bends CN₂ groups"}, {"frequency_cm-1": 671, "symmetry": "T1u", "relative_intensity": 6, "raman_active": false, "kinetic_energy": "C 67%, N 33%", "motion": "bends CN₂ groups"}, {"frequency_cm-1": 1298, "symmetry": "T2g", "relative_intensity": null, "raman_active": true, "kinetic_energy": "N 100%", "motion": "stretches C–N symmetrically"}, {"frequency_cm-1": 1300, "symmetry": "A1g", "relative_intensity": null, "raman_active": true, "kinetic_energy": "N 100%", "motion": "stretches C–N symmetrically"}, {"frequency_cm-1": 2027, "symmetry": "T1u", "relative_intensity": 100, "raman_active": false, "kinetic_energy": "C 72%, N 28%", "motion": "stretches C–N antisymmetrically"}, {"frequency_cm-1": 2091, "symmetry": "A2u", "relative_intensity": null, "raman_active": false, "kinetic_energy": "C 70%, N 30%", "motion": "stretches C–N antisymmetrically"}]}, "structure": {"origin_choice": 2, "cell": {"a": 15.328}, "sites": [["Li", "16c", 0, 0, 0], ["Sr", "32e", 0.283, 0.283, 0.283], ["C", "16d", 0.5, 0.5, 0.5], ["N", "32e", 0.4536, 0.4536, 0.4536], ["I", "48f", 0.3235, 0.125, 0.125]], "relaxed_in": "r²SCAN", "starting_structure": "a measured one from the Crystallography Open Database"}, "ground_state": {"method": "r²SCAN", "program": "dft", "energy_above_hull_meV_per_atom": 0, "magnetic_order": "none"}, "notes_on_the_results": {"notes": ["By symmetry, the optical modes are 3A1g + 3Eg + 7T2g, seen in Raman spectra alone; 10T1u, seen in infrared spectra alone; and 5A2u + 5Eu + 4T1g + 6T2u, seen in neither.", "The Born charges, as means over directions and each element's atoms, are 1.27 for Li, 2.71 for Sr, 1.32 for C, −2.12 for N and −1.25 for I. A line's dipole needn't follow from the mean Born charges, since their principal values run from −0.15 to 4.26 for C and from −3.42 to −1.47 for N. A flat surface's strongest phonon polariton, at which the permittivity is −1, lies at 2038 cm⁻¹.", "The remaining notes are on the crystal's structure and ground state.", "The ground state's band edges weren't searched for again with spin–orbit coupling, so its gap with that may be too wide."]}, "run_times": {"this_property": ["r²SCAN DFPT Γ-point phonons, permittivity and Born charges with their ground state (36 atoms, 16 k-points, further k-points of its own for the field's response): 3.2 min on 16 vCPUs (Intel Xeon)."]}}